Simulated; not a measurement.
{"material": "amorphous Hf₂Si₂O₅N₂", "defect": "Pt in place of Si", "method": "These results are calculated by density functional theory, in the hybrid HSE06 unless a key names another functional. The film is modelled by 6 periodic cells, with no surface, which were chosen from 12 for a low energy, a wide gap and few dangling bonds. First the learned potential PET-MAD-S 1.6 quenched them from the melt at about 70 K/ps, with springs to keep hot anions from pairing. r²SCAN then aged each by keeping whichever of over 100 local disturbances lowered it, and r²SCAN+rVV10 relaxed it to zero stress. Plain r²SCAN then relaxed its atoms once more. Each site is a random Si atom of a cell. The film only relaxes about the defect, and isn't melted or annealed with it, so an impurity that was there during growth may be bonded otherwise. Our plane-wave PAW DFT code relaxed each charge at fixed volume and spin, first in r²SCAN (500 eV) from distorted starts and from the neighbouring charges' structures, and then in HSE06 (450 eV) from the best of those, at Γ. Spin–orbit coupling and zero-point motion are left out. Charged cells have Kumagai and Oba's correction, and vertical levels that of Gake et al., both in our own code, with the film's dielectric constants from perturbation theory in r²SCAN, at Γ in one to three of its cells.", "known_error": "In our tests, mostly on vacancies, H and main-group guests in oxides and nitrides, a site's thermodynamic level in HSE06 moved by 0.05 eV in VASP at the same structures (root mean square), by 0.2 in a cell four times as large, and by 0.2 with 60% more starts, which moved a mean of six sites by 0.1. Most hardly moved, and a few by 1 eV or more. Those starts moved HSE06's vertical levels by 0.4 eV, and formation energies in both HSE06 and r²SCAN by 0.2, apart from two sites in Si₃N₄. Where we compared them, HSE06's gaps of such cells lay from about 1.5 eV under measured ones (SiO₂ and AlN) to about 1 over (Nb₂O₅), so whether a level near an edge is in a real film's gap isn't settled.", "check_against_measurements": "We found no measured level of an identified defect in an amorphous nitride. In HSE06, eleven vertical levels in amorphous oxides were 0.9 eV from measured absorption, photoemission and detrapping energies (root mean square), which misses our bar of 0.6, though an absorption also has the attraction that these leave out. The error in a change was 1.2 eV, against 2.1 for predicting none. HSE06's thermodynamic levels in two silicate glasses failed against redox potentials in melts: under 80% of pairs were in order, and changes were worse than predicting none. A melt compensates each charge and these cells don't, and the errors follow the defect's charge, by about 1 eV for each unit.", "definitions": "A level is the Fermi level at which two relaxed charges are equal in energy, whatever barrier lies between them. A vertical level keeps the atoms of its first charge, and has no attraction between electron and hole. Each method's edges are its own highest filled and lowest empty levels of the same cell with nothing added. They can be tail states, and they and the film's own traps can lie on the miscoordinated atoms that a fast quench leaves. U is the level at which a charge gains an electron less that at which it loses one. It is given only at sites where every carrier is on or beside the defect, and the spin on the Pt changes in both steps with no bond between anions made or broken, so its mean needn't be the difference of the mean levels. A carrier counts as spread if under about half of it lies in a sphere of 15 atoms' volume. So small a cell can't hold a shallow, hydrogen-like state. A state with no unpaired electron is spin-restricted. Each method has its own state of each charge, which is the lowest that it found, except that one with a spread carrier has to be 0.7 eV lower to count, and one with a carrier trapped elsewhere 0.5 eV. Charges that weren't tried can be lower, as the film itself can trap further carriers. A bond is any contact within 0.45 Å of the covalent radii's sum that no third atom bridges at over 80°. Formation energies have the Fermi level at the method's own valence edge, and exchange atoms with fcc Pt and Si. They leave out what the glass itself gained, where undoing the defect shows a gain. If the Pt held all the change, its formal valence would be the charge plus 4. An atom's spin or share is that in its Voronoi cell.", "charges_tried": ["+1", "0", "−1", "−2", "−3"], "charges_left_out_as_too_large_for_the_cell": ["−4"], "site": "6 of 6", "place_angstrom": [1.08, 6.67, 1.13], "bonds_of_the_Si_that_was_there_in_r2scan": "O at 1.59, O at 1.63, O at 1.66, N at 1.72 Å", "the_host_cells_atoms_by_number_of_bonds_in_r2scan": {"Hf": {"5": 5, "6": 11, "7": 4}, "N": {"3": 12, "4": 8}, "O": {"2": 18, "3": 31, "4": 1}, "Si": {"4": 18, "5": 2}}, "structure_before_relaxing_made_from_the_r2scan_host": {"lattice_angstrom": [[11.024, -0.077, -0.093], [-0.079, 11.324, 0.432], [-0.09, 0.417, 10.899]], "positions_angstrom": {"Hf1": [6.09, 1.53, 8.98], "Hf2": [8.43, 10.49, 3.09], "Hf3": [1.58, 3.59, 2.9], "Hf4": [5.06, 10.51, 1.46], "Hf5": [4.3, 9.34, 9.01], "Hf6": [10.62, 0.95, 1.78], "Hf7": [9.83, 2.17, 5.11], "Hf8": [8.04, 10.81, 10.85], "Hf9": [10.64, 4.67, 10.72], "Hf10": [9.04, 4.27, 2.69], "Hf11": [8.97, 3.08, 8.25], "Hf12": [4.2, 6.08, 1.06], "Hf13": [1.22, 7.35, 8.74], "Hf14": [5.39, 2.86, 1.69], "Hf15": [4.66, 0.62, 5.71], "Hf16": [7.58, 7.58, 1.77], "Hf17": [5.88, 6.02, 4.32], "Hf18": [6.83, 9.03, 6.54], "Hf19": [0.62, 0.16, 7.28], "Hf20": [3.32, 4.26, 9.53], "N21": [4.47, 4.18, 0.36], "N22": [9.35, 8.42, 0.52], "N23": [6.38, 4.64, 5.89], "N24": [2.34, 3.89, 4.8], "N25": [6.11, 8.58, 8.34], "N26": [2.77, 8.55, 7.94], "N27": [10.35, 4.59, 8.78], "N28": [3.22, 1.87, 6.71], "N29": [10.28, 10.21, 2.36], "N30": [0.1, 7.03, 10.56], "N31": [4.55, 11.36, 8.29], "N32": [3.53, 11.46, 4.35], "N33": [8.59, 0.63, 0.89], "N34": [2.95, 11.33, 1.57], "N35": [6.99, 7.4, 5.27], "N36": [7.08, 9.57, 1.71], "N37": [0.62, 6.29, 7.1], "N38": [1.99, 0.59, 9.16], "N39": [8.11, 6.02, 3.23], "N40": [8.09, 1.12, 8.86], "O41": [8.86, 3.36, 10.31], "O42": [8.59, 8.53, 3.56], "O43": [5.82, 3.94, 3.45], "O44": [9.76, 11.42, 6.86], "O45": [5.31, 10.02, 5.45], "O46": [4.89, 7.45, 10.23], "O47": [0.99, 9.53, 0.45], "O48": [0.25, 1.16, 10.98], "O49": [2.34, 5.95, 9.48], "O50": [0.98, 5.07, 1.56], "O51": [7.14, -0.26, 6.49], "O52": [7.63, 3.17, 1.69], "O53": [4.08, 6.22, 5.09], "O54": [8.42, 1.95, 6.56], "O55": [4.57, 9.25, 2.95], "O56": [1.57, 3.82, 7.44], "O57": [10.68, 3.61, 3.78], "O58": [8.69, 10.21, 8.87], "O59": [9.91, 6.76, 5.06], "O60": [10.83, 1.75, 8.39], "O61": [9.41, 0.84, 3.57], "O62": [9.27, 7.57, 8.9], "O63": [6.63, 5.94, 8.47], "O64": [1.45, 6.4, 4.51], "O65": [0.75, 8.58, 5.9], "O66": [3.11, 8.83, 5.13], "O67": [4.48, 4.62, 7.97], "O68": [5.93, 1.95, 5.16], "O69": [1.47, 3.31, 10.19], "O70": [11.08, 9.4, 8.26], "O71": [7.42, 7.37, 10.6], "O72": [0.76, 1.85, 5.85], "O73": [6.83, 3.38, 8.17], "O74": [10.47, 2.99, 1.45], "O75": [3.44, 2.48, 2.37], "O76": [6.36, 2.54, 10.73], "O77": [8.83, 8.86, 6.69], "O78": [1.34, 1.47, 2.88], "O79": [6.04, 11.15, 10.55], "O80": [9.16, 5.91, 11.56], "O81": [8.17, 3.26, 4.29], "O82": [3.55, 10.05, 10.79], "O83": [10.08, 3.82, 6.45], "O84": [5.72, 6.71, 2.21], "O85": [4.07, 2.23, 9.29], "O86": [0.35, 7.68, 2.18], "O87": [5.6, 0.86, 1.91], "O88": [3.16, 5.25, 2.84], "O89": [2.58, 7.16, 0.89], "O90": [2.0, 10.73, 6.64], "Si91": [8.4, 0.37, 7.3], "Si92": [9.38, 7.33, 10.55], "Si93": [3.4, 1.16, 8.24], "Si94": [4.08, 9.84, 4.34], "Si95": [0.16, 4.71, 7.44], "Si96": [0.42, 7.02, 5.6], "Si97": [2.19, 9.13, 6.43], "Si98": [6.04, 4.7, 7.55], "Si99": [2.03, 2.91, 6.14], "Si100": [2.28, 10.51, 0.27], "Si101": [2.82, 5.51, 4.44], "Si102": [0.88, 1.87, 9.71], "Si103": [9.5, 8.98, 8.13], "Si104": [6.31, 7.25, 9.37], "Si105": [10.78, 8.97, 1.37], "Si106": [2.92, 0.9, 2.57], "Si107": [7.98, 2.14, 0.44], "Si108": [8.48, 7.16, 4.46], "Si109": [6.6, 3.36, 4.82], "Pt110": [1.08, 6.67, 1.13]}}, "gap_in_hse06_ev": 4.27, "gap_in_r2scan_ev": 3.34, "levels": [{"charges": "+1/0", "above_valence_edge_in_hse06_ev": 1.71, "below_conduction_edge_in_hse06_ev": 2.56, "above_valence_edge_in_r2scan_ev": 1.08, "notes_on_hse06": ["Here the spin changes on the atoms beside the Pt, and hardly on the Pt itself."]}, {"charges": "0/−1", "above_valence_edge_in_hse06_ev": 2.11, "below_conduction_edge_in_hse06_ev": 2.16, "above_valence_edge_in_r2scan_ev": 1.2}, {"charges": "−1/−2", "above_valence_edge_in_hse06_ev": 1.51, "below_conduction_edge_in_hse06_ev": 2.76, "above_valence_edge_in_r2scan_ev": 1.04}, {"charges": "−2/−3", "above_valence_edge_in_hse06_ev": 3.73, "below_conduction_edge_in_hse06_ev": 0.54, "above_valence_edge_in_r2scan_ev": 3.07}, {"charges": "0/−2", "above_valence_edge_in_hse06_ev": 1.81, "below_conduction_edge_in_hse06_ev": 2.46, "above_valence_edge_in_r2scan_ev": 1.12}], "vertical_levels": [{"from_charge": "+1", "to_charge": "0", "above_valence_edge_in_hse06_ev": 3.02, "below_conduction_edge_in_hse06_ev": 1.26}, {"from_charge": "−1", "to_charge": "−2", "above_valence_edge_in_hse06_ev": 2.52, "below_conduction_edge_in_hse06_ev": 1.75}, {"from_charge": "−2", "to_charge": "−1", "above_valence_edge_in_hse06_ev": 0.66, "below_conduction_edge_in_hse06_ev": 3.61}, {"from_charge": "−3", "to_charge": "−2", "above_valence_edge_in_hse06_ev": 2.23, "below_conduction_edge_in_hse06_ev": 2.04}], "u_by_charge_in_hse06_ev": {"−2": 2.22}, "states_in_hse06": [{"charge": "+1", "unpaired_electrons": 1, "carriers": "on or beside the defect", "lowest_of_the_charges_tried_at_fermi_levels": "below 1.71 eV", "formation_energy_in_r2scan_ev": 6.81, "correction_included_in_hse06_ev": 0.3, "bonds_of_the_added_Pt": "N at 1.91, O at 1.98, O at 2.01, O at 2.11 Å", "new_bonds_between_anions": ["N22–N30 at 1.37 Å"], "atoms_with_most_spin": [{"atom": "N30", "spin": 0.46, "from_the_added_atom_angstrom": 1.9, "bonds": "N at 1.37, Pt at 1.91, Hf at 2.65, Hf at 2.74 Å"}, {"atom": "N22", "spin": 0.3, "from_the_added_atom_angstrom": 2.7, "bonds": "N at 1.37, Si at 1.70, Si at 1.77 Å"}, {"atom": "Pt110", "spin": 0.1}], "unpaired_electrons_tried_in_either_method": [1, 3, 5], "starts": {"HSE06": 3, "r²SCAN": 24}, "largest_force_ev_per_angstrom": 0.029, "relaxed_positions_of_atoms_that_moved_over_0.15_angstrom": {"Hf4": [5.15, 10.69, 1.54], "Hf5": [4.12, 9.19, 8.98], "Hf7": [9.88, 2.51, 4.9], "Hf8": [8.16, 11.03, 10.95], "Hf9": [11.23, 4.65, 10.61], "Hf10": [8.92, 4.63, 2.58], "Hf12": [3.86, 6.09, 0.78], "Hf13": [1.37, 7.51, 8.85], "Hf14": [5.37, 3.01, 1.64], "Hf16": [6.81, 7.5, 1.59], "Hf17": [5.38, 6.03, 4.47], "N22": [10.47, 7.73, 0.65], "N24": [2.15, 3.74, 4.8], "N25": [5.94, 8.43, 8.41], "N26": [2.69, 8.55, 7.67], "N27": [10.41, 4.44, 8.83], "N28": [3.12, 1.74, 6.67], "N29": [10.11, 10.17, 2.11], "N30": [0.39, 7.4, 11.32], "N33": [8.56, 0.85, 1.03], "N34": [3.09, 11.46, 1.56], "N35": [6.7, 7.38, 5.17], "N36": [7.22, 9.49, 1.69], "N37": [0.52, 6.4, 7.24], "N39": [8.09, 6.51, 2.9], "N40": [8.07, 0.93, 8.67], "O41": [8.82, 3.24, 10.22], "O42": [8.45, 9.03, 4.42], "O43": [5.72, 4.08, 3.47], "O44": [9.64, 10.97, 7.19], "O45": [5.11, 9.92, 5.65], "O46": [5.51, 7.32, 10.78], "O47": [1.25, 9.61, 0.56], "O48": [0.1, 1.04, 10.87], "O49": [1.82, 5.6, 9.52], "O50": [1.94, 4.77, 1.11], "O51": [7.13, -0.33, 6.31], "O52": [7.6, 3.45, 1.59], "O53": [3.71, 6.09, 5.49], "O54": [8.61, 1.91, 6.37], "O55": [4.77, 9.36, 3.01], "O57": [10.56, 3.88, 3.51], "O58": [8.97, 9.7, 9.74], "O59": [9.58, 6.76, 5.12], "O61": [9.55, 0.92, 3.56], "O62": [9.88, 7.3, 9.15], "O63": [6.81, 5.88, 8.58], "O64": [1.05, 6.22, 4.72], "O65": [0.52, 8.58, 5.79], "O66": [2.93, 8.83, 4.87], "O67": [4.57, 4.74, 8.07], "O69": [1.56, 3.09, 10.12], "O70": [11.19, 9.29, 8.39], "O71": [7.77, 7.41, 10.6], "O72": [0.58, 1.79, 5.87], "O74": [11.0, 2.97, 1.28], "O77": [8.6, 8.58, 7.33], "O79": [6.16, 11.37, 10.73], "O80": [9.48, 5.66, 11.49], "O81": [8.11, 3.52, 4.22], "O82": [3.79, 10.2, 10.81], "O84": [5.16, 6.63, 2.36], "O86": [1.02, 8.26, 2.8], "O87": [5.7, 1.05, 1.98], "O88": [2.87, 5.44, 3.16], "O89": [3.18, 7.32, -0.79], "O90": [1.8, 10.68, 6.44], "Si91": [8.34, 0.44, 7.05], "Si92": [9.38, 7.08, 10.68], "Si96": [0.09, 7.03, 5.74], "Si97": [2.01, 9.1, 6.19], "Si99": [1.91, 2.78, 6.14], "Si100": [2.49, 10.58, 0.27], "Si101": [2.45, 5.42, 4.75], "Si102": [0.86, 1.72, 9.66], "Si103": [9.61, 8.86, 8.53], "Si104": [6.48, 7.21, 9.44], "Si105": [11.22, 9.01, 1.61], "Si107": [7.92, 2.29, 0.44], "Si108": [8.25, 7.39, 4.42], "Pt110": [1.53, 6.55, 1.95]}}, {"charge": "0", "unpaired_electrons": 0, "carriers": "on or beside the defect", "lowest_of_the_charges_tried_at_fermi_levels": "above 1.71 eV and below 1.81 eV", "formation_energy_in_r2scan_ev": 7.89, "bonds_of_the_added_Pt": "O at 1.97, N at 1.97, O at 2.01, O at 2.13 Å", "new_bonds_between_anions": ["N22–N30 at 1.51 Å"], "other_minima": [{"uncorrected_energy_over_this_in_hse06_ev": 0.11, "unpaired_electrons": 0}, {"uncorrected_energy_over_this_in_hse06_ev": 1.09, "unpaired_electrons": 2, "carriers": "some trapped elsewhere in the film"}], "unpaired_electrons_tried_in_either_method": [0, 2, 4], "starts": {"HSE06": 3, "r²SCAN": 25}, "largest_force_ev_per_angstrom": 0.044, "relaxed_positions_of_atoms_that_moved_over_0.15_angstrom": {"Hf3": [1.61, 3.56, 2.75], "Hf4": [5.15, 10.68, 1.55], "Hf5": [4.1, 9.17, 9.02], "Hf7": [9.88, 2.49, 4.91], "Hf8": [8.15, 11.0, 10.94], "Hf9": [11.21, 4.72, 10.63], "Hf10": [8.93, 4.62, 2.58], "Hf12": [3.84, 6.08, 0.84], "Hf13": [1.33, 7.51, 8.93], "Hf16": [6.83, 7.48, 1.59], "Hf17": [5.45, 6.05, 4.46], "Hf19": [0.51, 0.03, 7.27], "N22": [10.38, 7.82, 0.47], "N24": [2.18, 3.77, 4.78], "N25": [5.93, 8.4, 8.44], "N26": [2.65, 8.61, 7.71], "N27": [10.42, 4.42, 8.84], "N29": [10.09, 10.15, 2.02], "N30": [0.35, 7.34, 11.05], "N33": [8.56, 0.85, 1.0], "N34": [3.09, 11.48, 1.56], "N35": [6.73, 7.42, 5.2], "N36": [7.2, 9.48, 1.69], "N37": [0.5, 6.41, 7.27], "N39": [8.05, 6.46, 2.95], "N40": [8.06, 0.96, 8.65], "O41": [8.76, 3.26, 10.2], "O42": [8.52, 9.0, 4.34], "O43": [5.73, 4.08, 3.47], "O44": [9.61, 11.05, 7.09], "O45": [5.08, 9.91, 5.65], "O46": [5.48, 7.33, 10.81], "O47": [1.28, 9.61, 0.55], "O48": [0.12, 1.05, 10.85], "O49": [1.83, 5.6, 9.49], "O50": [1.99, 4.67, 1.04], "O51": [7.08, -0.3, 6.31], "O52": [7.59, 3.42, 1.6], "O53": [3.74, 6.11, 5.4], "O54": [8.55, 1.95, 6.36], "O55": [4.73, 9.36, 3.02], "O57": [10.56, 3.85, 3.53], "O58": [8.78, 9.7, 9.6], "O59": [9.59, 6.72, 5.13], "O61": [9.56, 0.9, 3.54], "O62": [9.67, 7.24, 9.06], "O63": [6.77, 5.86, 8.61], "O64": [1.07, 6.24, 4.73], "O65": [0.5, 8.58, 5.81], "O66": [2.88, 8.85, 4.89], "O67": [4.54, 4.75, 8.05], "O69": [1.57, 3.1, 10.1], "O70": [11.09, 9.29, 8.4], "O71": [7.74, 7.35, 10.64], "O72": [0.59, 1.81, 5.86], "O74": [10.96, 2.98, 1.27], "O77": [8.6, 8.63, 7.2], "O79": [6.16, 11.36, 10.73], "O80": [9.43, 5.63, 11.52], "O81": [8.11, 3.51, 4.22], "O82": [3.79, 10.22, 10.81], "O84": [5.16, 6.64, 2.38], "O86": [0.88, 8.12, 2.67], "O87": [5.71, 1.03, 2.0], "O88": [2.8, 5.46, 3.07], "O89": [3.19, 7.31, -0.75], "O90": [1.74, 10.71, 6.44], "Si91": [8.31, 0.47, 7.03], "Si92": [9.39, 7.05, 10.66], "Si96": [0.09, 7.02, 5.76], "Si97": [1.98, 9.12, 6.22], "Si99": [1.92, 2.8, 6.12], "Si100": [2.49, 10.6, 0.27], "Si101": [2.46, 5.44, 4.69], "Si103": [9.52, 8.8, 8.5], "Si104": [6.47, 7.19, 9.48], "Si105": [11.16, 8.95, 1.48], "Si107": [7.9, 2.29, 0.43], "Si108": [8.27, 7.38, 4.44], "Pt110": [1.39, 6.43, 1.8]}}, {"charge": "−1", "unpaired_electrons": 1, "carriers": "on or beside the defect", "formation_energy_in_r2scan_ev": 9.09, "correction_included_in_hse06_ev": -0.08, "bonds_of_the_added_Pt": "N at 1.88, O at 1.93, O at 2.01, O at 2.13 Å", "atoms_with_most_spin": [{"atom": "N30", "spin": 0.42, "from_the_added_atom_angstrom": 1.9, "bonds": "Si at 1.83, Pt at 1.88, Hf at 2.25, Hf at 2.41 Å"}, {"atom": "Pt110", "spin": 0.33}], "other_minima": [{"uncorrected_energy_over_this_in_hse06_ev": 0.24, "unpaired_electrons": 1}], "unpaired_electrons_tried_in_either_method": [1, 3], "starts": {"HSE06": 2, "r²SCAN": 24}, "largest_force_ev_per_angstrom": 0.037, "relaxed_positions_of_atoms_that_moved_over_0.15_angstrom": {"Hf3": [1.62, 3.55, 2.71], "Hf5": [4.14, 9.09, 9.04], "Hf7": [9.84, 2.51, 4.93], "Hf8": [8.2, 10.83, 10.99], "Hf9": [11.15, 4.67, 10.61], "Hf10": [8.96, 4.59, 2.57], "Hf12": [4.03, 6.12, 0.87], "Hf13": [1.31, 7.45, 8.92], "Hf16": [7.21, 7.5, 1.44], "Hf17": [5.65, 6.06, 4.35], "N21": [4.55, 4.28, 0.26], "N22": [9.51, 8.22, 0.82], "N25": [5.97, 8.4, 8.39], "N26": [2.7, 8.54, 7.74], "N30": [0.4, 7.13, 10.96], "N33": [8.57, 0.76, 0.98], "N35": [6.82, 7.38, 5.28], "N37": [0.5, 6.44, 7.23], "N39": [8.05, 6.39, 3.05], "N40": [8.12, 1.01, 8.72], "O42": [8.51, 9.0, 4.34], "O44": [9.7, 11.12, 7.02], "O45": [5.16, 9.97, 5.61], "O46": [5.61, 7.39, 10.77], "O48": [0.07, 1.05, 10.86], "O49": [1.82, 5.54, 9.39], "O50": [1.98, 4.63, 0.98], "O52": [7.63, 3.35, 1.6], "O53": [3.89, 6.15, 5.22], "O54": [8.55, 1.95, 6.41], "O57": [10.58, 3.88, 3.58], "O58": [8.78, 9.88, 9.34], "O59": [9.7, 6.77, 5.07], "O61": [9.49, 0.99, 3.55], "O62": [9.97, 7.5, 9.13], "O63": [6.73, 5.83, 8.5], "O64": [1.21, 6.3, 4.72], "O65": [0.59, 8.63, 5.79], "O66": [2.96, 8.84, 4.93], "O69": [1.53, 3.09, 10.1], "O71": [7.87, 7.24, 10.4], "O72": [0.63, 1.87, 5.77], "O74": [10.94, 3.01, 1.33], "O77": [8.7, 8.57, 7.12], "O79": [6.19, 11.2, 10.68], "O80": [9.46, 5.74, 11.61], "O81": [8.09, 3.46, 4.22], "O84": [5.41, 6.65, 2.31], "O86": [0.72, 8.0, 2.58], "O88": [2.83, 5.52, 2.95], "O89": [3.26, 7.21, -0.74], "O90": [1.93, 10.72, 6.48], "Si91": [8.38, 0.46, 7.11], "Si92": [9.61, 7.24, 10.75], "Si96": [0.19, 7.07, 5.71], "Si97": [2.07, 9.12, 6.26], "Si101": [2.58, 5.48, 4.6], "Si102": [0.83, 1.72, 9.65], "Si103": [9.63, 8.93, 8.38], "Si104": [6.55, 7.17, 9.4], "Si105": [10.9, 8.93, 1.54], "Si108": [8.32, 7.37, 4.47], "Pt110": [1.36, 6.41, 1.69]}}, {"charge": "−2", "unpaired_electrons": 0, "carriers": "on or beside the defect", "lowest_of_the_charges_tried_at_fermi_levels": "above 1.81 eV and below 3.73 eV", "formation_energy_in_r2scan_ev": 10.13, "correction_included_in_hse06_ev": 0.09, "bonds_of_the_added_Pt": "O at 1.96, N at 1.96, O at 2.02, O at 2.17 Å", "other_minima": [{"uncorrected_energy_over_this_in_hse06_ev": 0.14, "unpaired_electrons": 0}], "unpaired_electrons_tried_in_either_method": [0, 2], "starts": {"HSE06": 3, "r²SCAN": 26}, "largest_force_ev_per_angstrom": 0.05, "relaxed_positions_of_atoms_that_moved_over_0.15_angstrom": {"Hf3": [1.64, 3.58, 2.7], "Hf5": [4.13, 9.02, 9.1], "Hf7": [9.84, 2.52, 4.93], "Hf8": [8.22, 10.8, 11.0], "Hf9": [11.2, 4.75, 10.61], "Hf10": [8.97, 4.6, 2.55], "Hf12": [3.99, 6.09, 0.92], "Hf13": [1.27, 7.41, 8.96], "Hf16": [7.22, 7.51, 1.44], "Hf17": [5.65, 6.06, 4.35], "N21": [4.61, 4.28, 0.28], "N22": [9.44, 8.28, 0.77], "N25": [5.96, 8.38, 8.37], "N26": [2.7, 8.53, 7.79], "N28": [3.09, 1.8, 6.72], "N30": [0.34, 7.04, 10.89], "N33": [8.57, 0.76, 0.97], "N35": [6.83, 7.39, 5.27], "N37": [0.47, 6.43, 7.23], "N39": [8.05, 6.4, 3.05], "N40": [8.13, 1.02, 8.72], "O42": [8.51, 9.02, 4.33], "O44": [9.7, 11.15, 6.99], "O45": [5.17, 9.98, 5.59], "O46": [5.57, 7.44, 10.75], "O48": [0.09, 1.07, 10.86], "O49": [1.87, 5.52, 9.33], "O50": [2.08, 4.63, 0.95], "O52": [7.62, 3.33, 1.61], "O53": [3.91, 6.14, 5.25], "O54": [8.53, 1.97, 6.41], "O56": [1.53, 3.88, 7.29], "O57": [10.58, 3.88, 3.58], "O58": [8.73, 9.89, 9.29], "O59": [9.72, 6.78, 5.06], "O61": [9.49, 1.0, 3.54], "O62": [9.9, 7.5, 9.08], "O63": [6.71, 5.82, 8.51], "O64": [1.24, 6.3, 4.74], "O65": [0.6, 8.63, 5.81], "O66": [2.98, 8.83, 4.98], "O69": [1.58, 3.09, 10.08], "O71": [7.85, 7.23, 10.41], "O72": [0.63, 1.87, 5.76], "O74": [10.96, 3.05, 1.31], "O77": [8.7, 8.61, 7.08], "O79": [6.2, 11.18, 10.68], "O80": [9.41, 5.77, 11.63], "O81": [8.09, 3.46, 4.22], "O84": [5.41, 6.65, 2.31], "O86": [0.62, 7.96, 2.56], "O88": [2.9, 5.52, 2.97], "O89": [3.22, 7.19, -0.68], "Si91": [8.38, 0.47, 7.11], "Si92": [9.63, 7.27, 10.74], "Si96": [0.2, 7.07, 5.72], "Si97": [2.08, 9.11, 6.31], "Si101": [2.61, 5.48, 4.61], "Si102": [0.85, 1.74, 9.64], "Si103": [9.6, 8.94, 8.36], "Si104": [6.54, 7.17, 9.4], "Si105": [10.87, 8.92, 1.52], "Si108": [8.33, 7.39, 4.46], "Pt110": [1.35, 6.35, 1.7]}}, {"charge": "−3", "unpaired_electrons": 1, "carriers": "on or beside the defect", "lowest_of_the_charges_tried_at_fermi_levels": "above 3.73 eV", "formation_energy_in_r2scan_ev": 13.2, "correction_included_in_hse06_ev": 0.43, "bonds_of_the_added_Pt": "O at 1.97, O at 2.05, N at 2.24 Å", "atoms_with_most_spin": [{"atom": "Pt110", "spin": 0.58}, {"atom": "N30", "spin": 0.2, "from_the_added_atom_angstrom": 2.2, "bonds": "Si at 1.71, Hf at 2.08, Hf at 2.12, Pt at 2.24 Å"}], "unpaired_electrons_tried_in_either_method": [1, 3], "starts": {"HSE06": 1, "r²SCAN": 24}, "largest_force_ev_per_angstrom": 0.011, "relaxed_positions_of_atoms_that_moved_over_0.15_angstrom": {"Hf5": [4.14, 8.78, 9.27], "Hf6": [10.47, 1.07, 1.65], "Hf7": [9.78, 2.37, 5.02], "Hf8": [8.24, 10.86, 11.01], "Hf9": [11.26, 4.82, 10.64], "Hf10": [9.07, 4.51, 2.49], "Hf12": [3.82, 6.05, 0.99], "Hf13": [1.31, 7.41, 9.01], "Hf16": [7.37, 7.54, 1.61], "Hf17": [5.53, 6.04, 4.29], "N22": [9.39, 8.29, 0.63], "N25": [6.03, 8.43, 8.38], "N26": [2.8, 8.42, 7.84], "N27": [10.46, 4.39, 8.88], "N28": [3.06, 1.82, 6.73], "N29": [9.99, 10.33, 2.05], "N30": [0.21, 7.01, 10.73], "N31": [4.68, 11.5, 8.25], "N33": [8.48, 0.84, 0.95], "N35": [6.79, 7.42, 5.14], "N37": [0.44, 6.41, 7.3], "N39": [8.19, 6.29, 3.08], "O41": [8.64, 3.39, 10.21], "O42": [8.63, 8.91, 4.14], "O44": [9.82, 11.11, 6.99], "O46": [4.94, 6.97, 10.07], "O48": [0.1, 1.16, 10.86], "O49": [1.99, 5.54, 9.48], "O50": [1.98, 4.71, 1.26], "O51": [7.24, -0.38, 6.53], "O52": [7.56, 3.35, 1.63], "O53": [3.96, 6.09, 5.51], "O54": [8.6, 1.8, 6.54], "O56": [1.53, 3.91, 7.27], "O57": [10.59, 3.73, 3.67], "O58": [8.74, 10.1, 9.04], "O59": [9.77, 6.77, 5.13], "O60": [10.94, 1.68, 8.27], "O62": [9.31, 7.46, 9.08], "O63": [6.84, 5.81, 8.37], "O64": [1.35, 6.33, 4.76], "O69": [1.65, 3.11, 10.13], "O70": [11.12, 9.26, 8.37], "O73": [6.84, 3.25, 8.01], "O74": [10.75, 3.13, 1.32], "O76": [6.21, 2.57, 10.73], "O77": [8.72, 8.63, 6.92], "O79": [6.2, 11.19, 10.66], "O80": [9.26, 5.79, 11.53], "O82": [3.71, 10.18, 10.79], "O84": [5.53, 6.73, 2.0], "O86": [0.34, 8.08, 2.68], "O88": [3.5, 5.71, 3.15], "O89": [2.89, 7.39, -0.38], "Si91": [8.5, 0.24, 7.34], "Si92": [9.55, 7.23, 10.69], "Si96": [0.26, 7.05, 5.76], "Si101": [2.75, 5.52, 4.62], "Si103": [9.52, 8.87, 8.29], "Si104": [6.39, 7.06, 9.31], "Si107": [7.83, 2.28, 0.39], "Si108": [8.38, 7.32, 4.48], "Pt110": [1.01, 6.38, 1.95]}}]}